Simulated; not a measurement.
{"formula": "MgMn4Ta4Nb4O24", "space_group": "P2", "property": "refractive index and optical absorption", "method": {"name": "r²SCAN+U by independent particles, moved to HSE06's gap, without excitons, local fields, phonons or spin–orbit coupling", "program": "dft", "known_error": "We have no test on magnets, and in our tests on 54 other crystals with direct gaps over 1.2 eV, it missed the refractive index measured below the gap by 3% on average."}, "notes": ["Spin–orbit coupling, which is left out, may change the gap and this spectrum.", "The onsets share the error of HSE06's gap. In our tests on 44 magnetic insulators of 3d metals, HSE06 missed the measured gap, mostly an edge of absorption, by 0.7 eV on average, and was usually too wide.", "The remaining notes are on the crystal's structure and ground state.", "r²SCAN+U can choose the wrong magnetic order, or give one to a crystal that really has none."], "caution": "Some of these results are doubtful; see the notes after them.", "structure": {"cell": {"a": 5.111, "b": 5.88, "c": 14.501, "beta": 90.26}, "sites": [["Mg", "1a", 0, -0.0051, 0], ["Mn", "1a", 0, 0.5265, 0], ["Mn", "1b", 0, 0.114, 0.5], ["Mn", "1c", 0.5, 0.2549, 0], ["Mn", "1d", 0.5, 0.7738, 0.5], ["Ta", "2e", 0.0157, 0.6128, 0.6571], ["Ta", "2e", 0.4913, 0.7462, 0.1583], ["Nb", "2e", 0.0078, 0.0981, 0.8134], ["Nb", "2e", 0.4852, 0.2672, 0.3411], ["O", "2e", 0.1467, 0.2503, 0.9201], ["O", "2e", 0.1553, 0.8289, 0.5824], ["O", "2e", 0.1542, 0.3249, 0.2557], ["O", "2e", 0.158, 0.8075, 0.243], ["O", "2e", 0.1747, 0.3483, 0.5978], ["O", "2e", 0.1935, 0.8001, 0.9085], ["O", "2e", 0.2955, 0.0115, 0.0965], ["O", "2e", 0.3131, 0.5529, 0.4021], ["O", "2e", 0.3385, 0.5634, 0.7455], ["O", "2e", 0.3445, 0.5314, 0.0828], ["O", "2e", 0.3415, 0.065, 0.419], ["O", "2e", 0.3432, 0.0457, 0.7575]], "relaxed_in": "r²SCAN+U (U = 1.7 eV on Mn)", "starting_structure": "a calculated one from the Materials Project"}, "values": {"refractive_index_at_long_wavelengths": 2.37, "electronic_permittivity": 5.6, "refractive_index_at_589_nm": 1.99, "refractive_index_at_589_nm_by_polarisation": {"at 40° from a": 1.62, "at 41° from c": 2.16, "along b": 2.16}, "birefringence_at_long_wavelengths": 0.292, "birefringence_at_589_nm": 0.542, "abbe_number": null, "onset_of_direct_absorption_at_1_per_μm_eV": 1.36, "onset_above_band_gap_eV": 0.07, "onset_of_direct_absorption_at_10_per_μm_eV": 1.59, "direct_absorption_at_589_nm_per_μm": 4.9, "efficiency_of_an_ideal_solar_cell_0.5_μm_thick_by_direct_absorption_percent": 30.2}, "ground_state": {"method": "r²SCAN+U", "program": "dft", "energy_above_hull_meV_per_atom": 64, "magnetic_order": "antiferromagnetic"}, "notes_on_the_results": {"notes": ["Every transition is moved up by 0.77 eV, which makes the least direct gap 1.36 eV, as in HSE06. The band gap in HSE06 is 1.29 eV, and without phonons nothing is absorbed between the two.", "The transition across r²SCAN+U's least direct gap is forbidden or nearly so: its Kane energy 2|p|²/m is under 0.01 eV. No transition at that point up to 3.0 eV higher has a mean Kane energy of 1 eV.", "Some polarisation reaches 1 per μm at 1.36 eV, and at 1.53 eV all of them do, a spread of 0.17 eV. The first polarisation lies at 9° from a and the last at 20° from c, 80° apart.", "Up to 8 eV, the mean ε₂, smoothed by 0.1 eV, has peaks of 4.5 at 1.7 eV and 6.0 at 7.2 eV.", "Light of 589 nm lies above the direct gap, so the index there is the real part of a complex one, which we haven't tested and which can change fast with the wavelength. The mean index rises by 0.4185 from 656 to 486 nm, for an Abbe number of 2.4, which doesn't count, since the crystal absorbs at or near those wavelengths.", "Sunlight (AM1.5G) offers 36.2 mA/cm² above the band gap of 1.29 eV, of which a film 500 nm thick on a mirror, with no reflection at its front, absorbs 33.2 by direct transitions. With only the radiative loss of a perfect absorber with that gap, a film's efficiency would be 30.2%. That is as uncertain as the absorption near the edge.", "The shift exceeds the gap that it corrects, so the strength of the absorption near the edge is uncertain. Where that absorption is strong, the index is uncertain too, even at long wavelengths. In a magnet one shift for all transitions is crude, and those within an ion's own shell, which colour many such crystals, are missing.", "HSE06 can hold up moments and open a false gap in a compound of a 4d or 5d metal that is really a metal, as many ruthenates and molybdates are.", "The remaining notes are on the crystal's structure and ground state.", "The crystal has moments on Nb, which has no U, and in our tests on such compounds the gap in r²SCAN+U was typically a third of HSE06's."]}, "run_times": {"this_property": ["HSE06 single point with band energies (74 atoms, 6 k-points, bands at 1 k-point, spin-polarised): 1.7 min on 32 vCPUs (Intel Xeon).", "r²SCAN+U single point with independent-particle optics (74 atoms, 48 k-points, 635 bands, k·p interpolation between the k-points, spin-polarised): 15 min on 16 vCPUs (Intel Xeon).", "r²SCAN+U single point with independent-particle optics (74 atoms, 48 k-points, 1 k-point for the optics, 211 empty bands, spin-polarised): 12 min on 16 vCPUs (Intel Xeon).", "Together these used 8.1 vCPU-hours."]}}